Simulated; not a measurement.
{"formula": "RbK2ScV2O8", "space_group": "P-3m1", "property": "spin–orbit splittings at the band edges", "method": {"name": "r²SCAN with spin–orbit coupling", "program": "dft", "known_error": "In our tests on 11 semiconductors with no atom heavier than tellurium, r²SCAN's split-off energies were typically 5% under the measured ones (in Carrier and Wei, arXiv:cond-mat/0403409), while its gaps are usually too narrow, and its spin splittings have had only one test against measurement (Sakano et al., arXiv:1205.3005)."}, "notes": ["The bands, and so the gap, were made self-consistent with spin–orbit coupling, with no atom moved.", "The crystal has an inversion, which with time reversal keeps every level twofold, so no band's spins are split.", "The remaining notes are on the crystal's structure and ground state.", "In a chromate or an alkali metal's vanadate, the gap in r²SCAN can be too wide, as four were by 15 to 23% in our tests."], "values": {"r²SCAN_gap_without_the_coupling_eV": 3.53, "r²SCAN_gap_with_the_coupling_eV": 3.52, "valence_top_at": "M", "conduction_bottom_at": "Γ", "valence_spin_splitting_meV": 0, "valence_spin_splitting_coefficient_α_eV_Å": 0, "conduction_spin_splitting_meV": 0, "conduction_spin_splitting_coefficient_α_eV_Å": 0}, "structure": {"cell": {"a": 5.773, "c": 7.53}, "sites": [["Rb", "1a", 0, 0, 0], ["K", "2d", "1/3", "2/3", 0.3104], ["Sc", "1b", 0, 0, 0.5], ["V", "2d", "1/3", "2/3", 0.7441], ["O", "2d", "1/3", "2/3", 0.963], ["O", "6i", 0.1708, 0.8292, 0.6639]], "relaxed_in": "r²SCAN", "starting_structure": "a calculated one from the Materials Project"}, "ground_state": {"method": "r²SCAN", "program": "dft", "energy_above_hull_meV_per_atom": 0, "magnetic_order": "none"}, "notes_on_the_results": {"notes": ["Without the coupling, neither edge is a threefold level that lies clear of the other bands, so no split-off energy is given."]}, "run_times": {"this_property": ["r²SCAN+SOC single point with band energies (14 atoms, 48 k-points, with a search for the band edges over many further k-points): 7 s on 16 vCPUs (AMD EPYC)."]}}